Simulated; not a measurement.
{"material": "amorphous SiO₂/largely crystalline HfO₂ with an oxide layer of 75% Sn and 25% C", "family": "dipole layers between amorphous silica and largely crystalline hafnia", "design": {"dopant": "C", "codopant": "Sn", "share": 75}, "added_cations_1e14_per_cm2": {"C": 1.81, "Sn": 5.44}, "method": "Learned potentials made this structure. NEP89 quenched the two films, and PET-MAD relaxed them, and then, with every mass set to 25 u, melted the middle of the stack at 5000 K, held it at 3200 K for 4.5 ps, cooled it to 1400 K in 9 ps and then to 100 K, and relaxed it. r²SCAN at 500 eV (PAW, Γ point, dipole correction) then relaxed it for up to 12 steps, towards 0.12 eV/Å. Atoms tagged 0 stayed where the potentials put them, and those tagged 2 moved as one body. The undoped stacks' and crystalline oxides' values were calculated beforehand in the DFT code, with the same PAW files. A threshold shift is the vacuum step of a blank, which is the same stack with a layer of HfO₂, less this stack's. In trials with C alone, no chain of bonds joined the silica to the hafnia in 12 of 16 cells. The shift of such a cell is that of two separate faces with the oxide between them, and not of a bonded gate stack. About half of the carbon was free CO₂.", "check_against_measurements": "This method missed its check: for six elements, differences between mean shifts were 0.32 V off, where 0.25 was allowed and predicting no change gives 0.44. That supports a large change's direction, and not its size. The other quantities are unchecked. No measured shift was compared for C. No measured shift was compared for Sn.", "limits": "There is no silicon channel, gate metal or fixed charge, and the layer was put at the interface by hand. The potentials have no explicit long-range electrostatics. PET-MAD's energies favour large dipoles more than r²SCAN's do, so it probably exaggerates differences between layers. The slab's free faces can set its gap. The melt's height is fixed by an assumed volume for each oxide, which the added thickness mostly repeats.", "note": "This is one small glass. Its step scatters from glass to glass by 0.6 to 1.2 V, depending on the layer, so only the mean of many is a prediction. A state's shares are as the DFT code divides it among the atoms, and another division would give other shares.", "zero_of_the_shifts": "The blank only adds HfO₂ to HfO₂, which should shift nothing, yet its vacuum step lies 0.26 ± 0.05 V from that of the stack with no layer, for an unknown cause. So the zero of these shifts is unsure by about that much, and those from the blank were mostly more negative than the measured ones. This layer's mean shift is negative from the blank and positive from the stack with no layer, so the calculation doesn't show which way it moves a threshold.", "threshold_shift_of_all_cells_V": {"mean": -0.036, "standard_error": 0.083, "cells": 109, "mean_from_the_stack_with_no_layer": 0.243}, "r2SCAN": {"vacuum_step_hafnia_less_silica_eV": -1.249, "slab_gap_eV": 2.862, "highest_filled_state_shares": {"O": 0.95, "Si": 0.0, "Hf": 0.05, "Sn": 0.0, "C": 0.0}, "lowest_empty_state_shares": {"O": 0.56, "Si": 0.05, "Hf": 0.02, "Sn": 0.37, "C": 0.0}, "threshold_shift_V": -0.046, "largest_force_left_eV_per_angstrom": 0.119, "dopants": {"C": {"effective_coordination_number": 2.93, "oxygen_bond_angstrom": 1.282, "share_of_its_oxygens_on_Si": 0.0, "share_of_its_oxygens_on_Hf": 1.0}, "Sn": {"effective_coordination_number": 4.84, "oxygen_bond_angstrom": 2.011, "share_of_its_oxygens_on_Si": 0.54, "share_of_its_oxygens_on_Hf": 0.5}}, "Si_O_Si_bridges": 41, "oxygens_on_one_Si": 14, "O_O_bonds": 0}, "structure_from_the_learned_potentials": {"cell_angstrom": [10.5, 10.5, 30.0], "elements": "O O Si O O O O Si O O O Si O O O Si O Si Si O O O O O O O Si O Si Si O O O Si O O Si O Si O Si O O O O Si O O Si O Si O O O O Si O O Si O O Si Si O O Si Si O Si Si O O O O Hf O O O O O O O O O Hf Hf O Hf Hf O O Hf O Hf O O O Hf O Hf Hf O O O O O O Hf Hf O O O Hf Hf O O Hf O Hf O O Hf O O O Hf O O O O Hf Hf O Hf O O O Hf O O O O Hf Hf O Sn Sn O O O Sn C C O Sn O Sn O O O O O Sn O O O O O", "tags": "100010011000011001001011001001101010111110011001111100111000010011110011221211122212221211122112112121212221221112121211222212211112221121112121111111111111111111111111", "positions_angstrom": [[6.45, 9.129, 10.108], [10.329, 9.98, 5.659], [3.38, 1.358, 6.362], [6.757, 5.049, 8.556], [0.531, 9.524, 10.308], [6.169, 8.656, 5.858], [4.841, 9.188, 8.041], [2.587, 5.827, 12.96], [4.026, 5.125, 13.375], [3.032, 5.545, 5.434], [8.821, 7.913, 5.735], [7.364, 7.682, 6.402], [7.902, 3.769, 6.587], [8.258, 7.4, 10.501], [3.109, 2.017, 10.61], [0.332, 0.782, 6.477], [10.494, 8.426, 7.767], [4.154, 2.062, 9.379], [10.331, 9.633, 8.856], [9.469, 2.91, 8.583], [0.38, 2.787, 11.05], [4.723, 3.605, 9.183], [5.344, 7.43, 12.163], [5.14, 0.792, 9.732], [10.488, 4.592, 6.879], [1.016, 7.548, 5.468], [10.116, 3.642, 9.896], [3.54, 8.05, 6.096], [9.413, 3.357, 7.022], [4.216, 7.324, 11.007], [1.452, 4.816, 12.401], [0.295, 0.471, 8.081], [2.162, 2.413, 13.002], [10.304, 8.426, 6.137], [3.942, 8.809, 10.383], [1.853, 0.997, 6.041], [0.593, 9.868, 11.913], [4.012, 5.539, 16.01], [7.746, 4.239, 11.85], [8.037, 5.507, 12.812], [2.962, 1.345, 12.094], [9.912, 2.078, 6.155], [6.963, 6.157, 6.098], [6.314, 4.548, 11.113], [0.742, 4.692, 9.338], [3.625, 4.202, 6.2], [1.872, 6.428, 7.599], [0.45, 8.464, 12.742], [7.766, 8.499, 9.426], [4.719, 6.22, 9.882], [5.609, 4.866, 9.689], [2.097, 10.484, 12.101], [3.558, 1.579, 7.969], [3.666, 2.724, 5.51], [7.568, 2.859, 12.698], [5.044, 9.679, 9.555], [2.041, 6.484, 14.299], [4.324, 0.111, 5.895], [2.386, 6.914, 6.115], [5.187, 4.408, 6.567], [7.48, 7.823, 8.001], [6.91, 7.019, 15.984], [4.714, 9.126, 6.44], [2.556, 3.998, 7.423], [6.265, 8.566, 16.049], [0.907, 3.308, 12.52], [4.941, 5.101, 14.715], [4.421, 1.137, 12.764], [6.7, 4.818, 6.944], [1.29, 4.928, 7.835], [8.861, 4.263, 10.687], [8.752, 9.744, 9.183], [6.404, 5.755, 24.502], [1.154, 8.509, 22.742], [2.176, 6.752, 16.248], [1.146, 5.781, 22.55], [8.52, 7.259, 15.928], [8.425, 3.177, 18.49], [0.954, 8.126, 18.539], [4.658, 8.511, 22.73], [4.657, 0.536, 22.545], [6.405, 0.505, 24.498], [8.736, 8.09, 19.109], [2.902, 5.756, 24.496], [9.907, 9.629, 23.039], [8.153, 1.792, 24.134], [3.11, 9.743, 20.804], [8.153, 7.041, 24.132], [1.293, 2.847, 20.568], [3.337, 2.135, 20.42], [2.673, 4.512, 20.833], [4.654, 1.794, 24.128], [4.653, 3.259, 22.739], [4.616, 7.702, 20.621], [6.028, 1.967, 20.425], [9.904, 8.194, 24.566], [8.532, 1.63, 15.738], [7.514, 9.91, 19.457], [6.402, 8.196, 24.554], [4.581, 0.575, 20.196], [4.654, 7.046, 24.123], [8.576, 0.994, 19.656], [6.402, 2.946, 24.563], [9.795, 9.096, 20.74], [1.15, 3.257, 22.739], [9.901, 5.752, 24.502], [8.16, 8.506, 22.741], [9.873, 8.711, 17.262], [9.899, 4.376, 23.032], [9.901, 2.944, 24.559], [0.82, 1.168, 19.794], [0.224, 10.458, 17.686], [8.004, 2.896, 20.385], [2.901, 4.377, 23.032], [9.912, 3.575, 20.949], [2.908, 8.195, 24.553], [4.603, 9.524, 17.176], [9.908, 0.503, 24.511], [1.599, 6.177, 19.888], [3.299, 0.107, 18.345], [2.902, 2.945, 24.559], [2.907, 9.628, 23.028], [8.16, 0.53, 22.554], [4.655, 5.781, 22.546], [0.873, 4.988, 16.798], [1.152, 1.792, 24.131], [2.909, 0.504, 24.496], [5.855, 0.053, 18.587], [4.726, 3.838, 18.388], [6.629, 4.269, 20.946], [9.318, 1.619, 17.656], [6.404, 4.377, 23.033], [8.151, 3.252, 22.739], [1.151, 7.043, 24.13], [10.236, 3.18, 13.626], [0.403, 2.853, 17.205], [8.152, 5.78, 22.55], [1.64, 9.984, 19.21], [3.252, 8.402, 16.333], [2.737, 7.313, 20.855], [1.15, 0.534, 22.55], [5.019, 5.904, 19.968], [6.411, 9.628, 23.028], [4.747, 3.747, 20.305], [4.774, 8.111, 18.648], [8.971, 1.682, 13.65], [7.246, 7.183, 12.176], [1.034, 4.176, 18.872], [10.132, 6.885, 20.392], [0.472, 7.774, 15.845], [5.628, 1.794, 14.119], [9.599, 7.99, 20.138], [0.763, 4.02, 17.581], [6.181, 6.198, 14.743], [9.762, 8.081, 14.254], [7.214, 0.589, 13.735], [7.423, 10.223, 15.577], [6.55, 6.253, 17.347], [5.504, 0.541, 15.752], [6.096, 9.373, 20.866], [9.387, 9.707, 15.334], [2.864, 6.827, 11.717], [4.752, 5.779, 17.971], [5.519, 3.586, 14.864], [9.961, 0.401, 12.489], [8.173, 10.074, 17.497], [7.972, 8.395, 13.484], [2.761, 6.178, 18.23]]}, "structure_after_r2SCAN": {"cell_angstrom": [10.5, 10.5, 30.0], "elements": "O O Si O O O O Si O O O Si O O O Si O Si Si O O O O O O O Si O Si Si O O O Si O O Si O Si O Si O O O O Si O O Si O Si O O O O Si O O Si O O Si Si O O Si Si O Si Si O O O O Hf O O O O O O O O O Hf Hf O Hf Hf O O Hf O Hf O O O Hf O Hf Hf O O O O O O Hf Hf O O O Hf Hf O O Hf O Hf O O Hf O O O Hf O O O O Hf Hf O Hf O O O Hf O O O O Hf Hf O Sn Sn O O O Sn C C O Sn O Sn O O O O O Sn O O O O O", "tags": "100010011000011001001011001001101010111110011001111100111000010011110011221211122212221211122112112121212221221112121211222212211112221121112121111111111111111111111111", "positions_angstrom": [[6.46, 9.129, 10.104], [10.329, 9.98, 5.659], [3.38, 1.358, 6.362], [6.757, 5.049, 8.556], [0.616, 9.523, 10.257], [6.169, 8.656, 5.858], [4.841, 9.188, 8.041], [2.591, 5.805, 12.828], [4.04, 5.128, 13.236], [3.032, 5.545, 5.434], [8.821, 7.913, 5.735], [7.364, 7.682, 6.402], [7.902, 3.769, 6.587], [8.204, 7.319, 10.485], [3.133, 1.996, 10.606], [0.332, 0.782, 6.477], [10.494, 8.426, 7.767], [4.168, 2.059, 9.372], [10.331, 9.633, 8.856], [9.469, 2.91, 8.583], [0.45, 2.709, 10.964], [4.723, 3.605, 9.183], [5.312, 7.447, 12.13], [5.181, 0.807, 9.706], [10.488, 4.592, 6.879], [1.016, 7.548, 5.468], [10.144, 3.609, 9.885], [3.54, 8.05, 6.096], [9.413, 3.357, 7.022], [4.212, 7.344, 10.95], [1.503, 4.753, 12.273], [0.295, 0.471, 8.081], [2.162, 2.357, 12.991], [10.304, 8.426, 6.137], [3.946, 8.838, 10.36], [1.853, 0.997, 6.041], [0.671, 9.846, 11.86], [4.044, 5.627, 15.846], [7.758, 4.229, 11.856], [8.088, 5.494, 12.798], [3.011, 1.318, 12.09], [9.912, 2.078, 6.155], [6.963, 6.157, 6.098], [6.333, 4.58, 11.113], [0.736, 4.695, 9.335], [3.625, 4.202, 6.2], [1.872, 6.428, 7.599], [0.474, 8.436, 12.653], [7.767, 8.464, 9.439], [4.744, 6.239, 9.841], [5.611, 4.872, 9.683], [2.179, 10.434, 12.097], [3.558, 1.579, 7.969], [3.666, 2.724, 5.51], [7.521, 2.849, 12.716], [5.065, 9.692, 9.544], [2.023, 6.47, 14.151], [4.324, 0.111, 5.895], [2.386, 6.914, 6.115], [5.187, 4.408, 6.567], [7.48, 7.823, 8.001], [6.956, 7.042, 15.808], [4.714, 9.126, 6.44], [2.556, 3.998, 7.423], [6.325, 8.59, 15.903], [0.95, 3.26, 12.431], [4.961, 5.14, 14.572], [4.487, 1.169, 12.726], [6.7, 4.818, 6.944], [1.29, 4.928, 7.835], [8.892, 4.166, 10.728], [8.77, 9.708, 9.243], [6.42, 5.974, 24.277], [1.17, 8.728, 22.516], [2.22, 6.835, 16.076], [1.162, 6.0, 22.325], [8.57, 7.244, 15.744], [8.507, 3.317, 18.305], [1.0, 8.256, 18.4], [4.674, 8.73, 22.505], [4.673, 0.754, 22.32], [6.42, 0.724, 24.272], [8.757, 8.178, 18.942], [2.918, 5.975, 24.271], [9.923, 9.848, 22.814], [8.168, 2.011, 23.909], [3.085, 9.944, 20.607], [8.169, 7.26, 23.907], [1.306, 2.995, 20.358], [3.334, 2.272, 20.168], [2.692, 4.667, 20.626], [4.67, 2.012, 23.903], [4.669, 3.478, 22.514], [4.676, 7.802, 20.459], [6.032, 2.106, 20.196], [9.92, 8.412, 24.341], [8.575, 1.666, 15.603], [7.543, 10.012, 19.268], [6.418, 8.415, 24.328], [4.601, 0.715, 19.964], [4.67, 7.264, 23.898], [8.567, 1.123, 19.456], [6.418, 3.165, 24.338], [9.793, 9.278, 20.523], [1.166, 3.475, 22.514], [9.917, 5.97, 24.277], [8.176, 8.724, 22.516], [9.929, 8.804, 17.104], [9.915, 4.594, 22.807], [9.917, 3.163, 24.334], [0.787, 1.375, 19.469], [0.276, 10.544, 17.454], [8.03, 3.041, 20.189], [2.916, 4.596, 22.807], [9.931, 3.728, 20.749], [2.923, 8.414, 24.328], [4.641, 9.618, 16.975], [9.923, 0.722, 24.286], [1.62, 6.342, 19.712], [3.322, 0.192, 18.125], [2.917, 3.164, 24.334], [2.923, 9.847, 22.803], [8.176, 0.749, 22.329], [4.671, 6.0, 22.321], [0.865, 5.131, 16.61], [1.168, 2.011, 23.906], [2.924, 0.723, 24.27], [5.887, 0.152, 18.382], [4.751, 3.97, 18.175], [6.65, 4.406, 20.722], [9.39, 1.737, 17.523], [6.42, 4.596, 22.808], [8.166, 3.471, 22.514], [1.167, 7.262, 23.905], [10.222, 3.193, 13.479], [0.436, 2.99, 17.005], [8.167, 5.999, 22.325], [1.66, 10.147, 19.018], [3.309, 8.474, 16.14], [2.788, 7.485, 20.637], [1.165, 0.753, 22.325], [5.04, 6.011, 19.79], [6.426, 9.847, 22.803], [4.762, 3.862, 20.085], [4.844, 8.189, 18.449], [9.043, 1.641, 13.566], [7.197, 7.121, 12.166], [1.026, 4.332, 18.684], [10.176, 7.06, 20.266], [0.518, 7.856, 15.703], [5.794, 1.88, 13.953], [9.618, 8.137, 19.967], [0.769, 4.163, 17.394], [6.198, 6.255, 14.555], [9.764, 8.058, 14.131], [7.296, 0.552, 13.581], [7.464, 10.236, 15.432], [6.601, 6.266, 17.159], [5.592, 0.609, 15.586], [6.109, 9.522, 20.661], [9.409, 9.729, 15.16], [2.844, 6.82, 11.598], [4.783, 5.922, 17.799], [5.54, 3.637, 14.749], [10.045, 0.398, 12.402], [8.218, 10.119, 17.334], [7.985, 8.403, 13.358], [2.79, 6.298, 18.053]]}, "run_times": ["melt and quench of 2 cells with the learned potential PET-MAD, 64 runs (168 atoms): 2,251 to 5,944 s each on 4 vCPUs (AMD EPYC, Intel Xeon).", "r²SCAN relaxation, 119 runs (168 atoms): 182 to 920 s each on 16 vCPUs (AMD EPYC, Intel Xeon).", "HSE06 single point, 4 runs (168 atoms): 528 to 928 s each on 16 vCPUs (AMD EPYC, Intel Xeon)."]}